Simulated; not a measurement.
{"formula": "Fe3VSe4", "space_group": "P-4", "property": "altermagnetism and spin splitting", "method": {"name": "r²SCAN", "program": "dft", "known_error": "Its classing of a given order agreed with a second analysis for all 137 antiferromagnets in our tests, so it is as sure as the calculated order and structure."}, "notes": ["These values belong to the calculated collinear order, which may well not be the real one, and another order would have others.", "The remaining notes are on the crystal's structure and ground state.", "r²SCAN's large moments can open a gap in a chalcogenide or pnictide of Fe, Co or Ni that is really a metal, as FeSe is, though a real gap may also be over twice as wide.", "r²SCAN can choose the wrong magnetic order, or give one to a crystal that really has none.", "r²SCAN puts the magnetic metals Cr, Fe and Co too low in energy beside many of their compounds, so this crystal's energy above the hull may be too high."], "caution": "The crystal's structure or ground state is in some doubt; see the notes after the results.", "structure": {"cell": {"a": 5.622, "c": 5.529}, "sites": [["Fe", "1a", 0, 0, 0], ["Fe", "2g", 0, 0.5, 0.4799], ["V", "1b", 0, 0, 0.5], ["Se", "4h", 0.2412, 0.2599, 0.7491]], "relaxed_in": "r²SCAN", "starting_structure": "a calculated one from the Alexandria database"}, "values": {"is_altermagnet": false, "largest_spin_moment_within_a_sphere_μB": 2.99}, "ground_state": {"method": "r²SCAN", "program": "dft", "energy_above_hull_meV_per_atom": 70, "magnetic_order": "antiferromagnetic"}, "notes_on_the_results": {"notes": ["In the calculated order, spins are parallel out to 3.87 Å, and opposed in all of the Fe2–Fe2 pairs at 3.98 Å and in all of the Fe1–Fe2 pairs at 4.02 Å. An element's sites are numbered as they come in the structure. The real crystal's pattern can be another.", "It isn't an altermagnet, since a translation takes one spin's atoms to the other's, which makes the two spins' bands the same at every k-point. None of the orders that were searched is one.", "The remaining notes are on the crystal's structure and ground state.", "The crystal's relaxation began in space group P-43m with 8 atoms in the primitive cell, and didn't keep that symmetry.", "Against the structure on which the magnetic orders were first compared, the lowest one's relaxation strains the crystal by up to 1.7% and shifts atoms by up to 0.11 Å."]}}